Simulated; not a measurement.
{"series": "Core levels after adsorption of HCOOH on the bare (110) faces of zinc-blende semiconductors", "what_changes": "the compound", "about": "These values are gathered from the members' own records, and the series may have further members that aren't given here. A pair of members is compared in the methods that have both. The methods disagree on it if two put it in opposite orders, each by more than any stated margin, and it's otherwise too close to tell if one is within that margin. Signs are counted likewise. A percentage is null where the mean size is within the margin. Agreement between methods doesn't show that they're right.", "quantities": [{"quantity": "O 1s binding energy from the clean face's vacuum level, in eV", "methods_and_checks": ["Plane-wave PAW DFT in VASP 6.6.1, as the difference of total energies with and without a core hole, corrected on a surface for the hole's periodic images. Each functional takes the same structure, which r²SCAN+rVV10 in our DFT code relaxed, mostly from a learned potential's proposal. Each element's binding energies are tied to one measured line, so the functionals' agreement on their size shows little, and it's their changes between members that test them. The runs have a frozen core, and on our test molecules r²SCAN's 2p shifts of Al, Si, P and S were on average 6 to 7% larger than all-electron PySCF's, by up to 0.6 eV, and some metals' were off by as large a share or more. A small shift whose initial- and final-state parts nearly cancel can be off by a larger one. A member with unlike atoms of an element gives the sort that its note names. Unless the quantity names an element, that atom can be of another element from one member to the next, as the one that binds comes first. Outside metals each face has its own zero, its vacuum level, so a change of binding energy between faces includes that of their potentials, and spectra wouldn't show it as it stands. Members can differ in their site and coverage, and their own records have the known errors."], "members": [{"member": "bare GaAs(110)", "note": "1s of O in HCOOH, bonded to C, and to Ga of the surface; its own record has a doubt; its sort is unchecked against measurements. Its energy was slow to settle, probably as electrons drifted into a level that the hole pulls down, so every functional's value may include some or all of that transfer.", "HSE06": 537.96, "PBEsol": 537.86}, {"member": "bare InP(110)", "note": "1s of O in HCOOH, bonded to C, and to In of the surface; its own record has a doubt; its sort is unchecked against measurements. Its energy was slow to settle, probably as electrons drifted into a level that the hole pulls down, so every functional's value may include some or all of that transfer.", "HSE06": 537.67, "PBEsol": 537.64}, {"member": "bare In₀.₅Ga₀.₅As(110)", "note": "1s of O in HCOOH, bonded to C, and to Ga of the surface; its own record has a doubt; its sort is unchecked against measurements. Its energy was slow to settle, probably as electrons drifted into a level that the hole pulls down, so every functional's value may include some or all of that transfer.", "HSE06": 537.86, "PBEsol": 537.77}]}, {"quantity": "shift from free HCOOH's O bonded to C, in eV", "methods_and_checks": ["Plane-wave PAW DFT in VASP 6.6.1, as the difference of total energies with and without a core hole, corrected on a surface for the hole's periodic images. Each functional takes the same structure, which r²SCAN+rVV10 in our DFT code relaxed, mostly from a learned potential's proposal. Each element's binding energies are tied to one measured line, so the functionals' agreement on their size shows little, and it's their changes between members that test them. The runs have a frozen core, and on our test molecules r²SCAN's 2p shifts of Al, Si, P and S were on average 6 to 7% larger than all-electron PySCF's, by up to 0.6 eV, and some metals' were off by as large a share or more. A small shift whose initial- and final-state parts nearly cancel can be off by a larger one. A member with unlike atoms of an element gives the sort that its note names. Unless the quantity names an element, that atom can be of another element from one member to the next, as the one that binds comes first. Outside metals each face has its own zero, its vacuum level, so a change of binding energy between faces includes that of their potentials, and spectra wouldn't show it as it stands. Members can differ in their site and coverage, and their own records have the known errors."], "members": [{"member": "bare GaAs(110)", "note": "1s of O in HCOOH, bonded to C, and to Ga of the surface; counted from free HCOOH's O bonded to C; its own record has a doubt; its sort is unchecked against measurements. Its energy was slow to settle, probably as electrons drifted into a level that the hole pulls down, so every functional's value may include some or all of that transfer.", "HSE06": -0.91, "PBEsol": -1.11}, {"member": "bare InP(110)", "note": "1s of O in HCOOH, bonded to C, and to In of the surface; counted from free HCOOH's O bonded to C; its own record has a doubt; its sort is unchecked against measurements. Its energy was slow to settle, probably as electrons drifted into a level that the hole pulls down, so every functional's value may include some or all of that transfer.", "HSE06": -1.2, "PBEsol": -1.32}, {"member": "bare In₀.₅Ga₀.₅As(110)", "note": "1s of O in HCOOH, bonded to C, and to Ga of the surface; counted from free HCOOH's O bonded to C; its own record has a doubt; its sort is unchecked against measurements. Its energy was slow to settle, probably as electrons drifted into a level that the hole pulls down, so every functional's value may include some or all of that transfer.", "HSE06": -1.01, "PBEsol": -1.19}]}, {"quantity": "C 1s binding energy from the clean face's vacuum level, in eV", "methods_and_checks": ["Plane-wave PAW DFT in VASP 6.6.1, as the difference of total energies with and without a core hole, corrected on a surface for the hole's periodic images. Each functional takes the same structure, which r²SCAN+rVV10 in our DFT code relaxed, mostly from a learned potential's proposal. Each element's binding energies are tied to one measured line, so the functionals' agreement on their size shows little, and it's their changes between members that test them. The runs have a frozen core, and on our test molecules r²SCAN's 2p shifts of Al, Si, P and S were on average 6 to 7% larger than all-electron PySCF's, by up to 0.6 eV, and some metals' were off by as large a share or more. A small shift whose initial- and final-state parts nearly cancel can be off by a larger one. A member with unlike atoms of an element gives the sort that its note names. Unless the quantity names an element, that atom can be of another element from one member to the next, as the one that binds comes first. Outside metals each face has its own zero, its vacuum level, so a change of binding energy between faces includes that of their potentials, and spectra wouldn't show it as it stands. Members can differ in their site and coverage, and their own records have the known errors."], "members": [{"member": "bare GaAs(110)", "note": "1s of C in HCOOH, bonded to H and 2 O; its own record has a doubt; its sort is unchecked against measurements. Its energy was slow to settle, probably as electrons drifted into a level that the hole pulls down, so every functional's value may include some or all of that transfer.", "r²SCAN": 293.5, "HSE06": 293.91, "PBEsol": 293.17}, {"member": "bare InP(110)", "note": "1s of C in HCOOH, bonded to H and 2 O; its own record has a doubt; its sort is unchecked against measurements. Its energy was slow to settle, probably as electrons drifted into a level that the hole pulls down, so every functional's value may include some or all of that transfer.", "r²SCAN": 293.54, "HSE06": 293.98, "PBEsol": 293.24}, {"member": "bare In₀.₅Ga₀.₅As(110)", "note": "1s of C in HCOOH, bonded to H and 2 O; its own record has a doubt; its sort is unchecked against measurements. Its energy was slow to settle, probably as electrons drifted into a level that the hole pulls down, so every functional's value may include some or all of that transfer.", "r²SCAN": 293.3, "HSE06": 293.72, "PBEsol": 292.97}], "agreement": {"margin": 0.1, "all methods": {"on_each_member's_sign": {"agree": 3, "disagree": 0}, "on_each_pair's_order": {"agree": 2, "disagree": 0, "too_close_to_tell": 1}}, "HSE06 against r²SCAN": {"on_each_member's_sign": {"agree": 3, "disagree": 0}, "on_each_pair's_order": {"agree": 2, "disagree": 0, "too_close_to_tell": 1}, "mean_difference": 0.423, "mean_absolute_difference_as_percent_of_the_mean_size": 0.1, "mean_absolute_difference_in_changes_between_members_as_percent_of_their_mean_size": 12.5}, "PBEsol against r²SCAN": {"on_each_member's_sign": {"agree": 3, "disagree": 0}, "on_each_pair's_order": {"agree": 2, "disagree": 0, "too_close_to_tell": 1}, "mean_difference": -0.32, "mean_absolute_difference_as_percent_of_the_mean_size": 0.1, "mean_absolute_difference_in_changes_between_members_as_percent_of_their_mean_size": 12.5}}}, {"quantity": "shift from free HCOOH's C bonded to H and 2 O, in eV", "methods_and_checks": ["Plane-wave PAW DFT in VASP 6.6.1, as the difference of total energies with and without a core hole, corrected on a surface for the hole's periodic images. Each functional takes the same structure, which r²SCAN+rVV10 in our DFT code relaxed, mostly from a learned potential's proposal. Each element's binding energies are tied to one measured line, so the functionals' agreement on their size shows little, and it's their changes between members that test them. The runs have a frozen core, and on our test molecules r²SCAN's 2p shifts of Al, Si, P and S were on average 6 to 7% larger than all-electron PySCF's, by up to 0.6 eV, and some metals' were off by as large a share or more. A small shift whose initial- and final-state parts nearly cancel can be off by a larger one. A member with unlike atoms of an element gives the sort that its note names. Unless the quantity names an element, that atom can be of another element from one member to the next, as the one that binds comes first. Outside metals each face has its own zero, its vacuum level, so a change of binding energy between faces includes that of their potentials, and spectra wouldn't show it as it stands. Members can differ in their site and coverage, and their own records have the known errors."], "members": [{"member": "bare GaAs(110)", "note": "1s of C in HCOOH, bonded to H and 2 O; counted from free HCOOH's C bonded to H and 2 O; its own record has a doubt; its sort is unchecked against measurements. Its energy was slow to settle, probably as electrons drifted into a level that the hole pulls down, so every functional's value may include some or all of that transfer.", "r²SCAN": -2.23, "HSE06": -2.0, "PBEsol": -2.42}, {"member": "bare InP(110)", "note": "1s of C in HCOOH, bonded to H and 2 O; counted from free HCOOH's C bonded to H and 2 O; its own record has a doubt; its sort is unchecked against measurements. Its energy was slow to settle, probably as electrons drifted into a level that the hole pulls down, so every functional's value may include some or all of that transfer.", "r²SCAN": -2.18, "HSE06": -1.94, "PBEsol": -2.35}, {"member": "bare In₀.₅Ga₀.₅As(110)", "note": "1s of C in HCOOH, bonded to H and 2 O; counted from free HCOOH's C bonded to H and 2 O; its own record has a doubt; its sort is unchecked against measurements. Its energy was slow to settle, probably as electrons drifted into a level that the hole pulls down, so every functional's value may include some or all of that transfer.", "r²SCAN": -2.43, "HSE06": -2.2, "PBEsol": -2.62}], "agreement": {"margin": 0.1, "all methods": {"on_each_member's_sign": {"agree": 3, "disagree": 0}, "on_each_pair's_order": {"agree": 2, "disagree": 0, "too_close_to_tell": 1}}, "HSE06 against r²SCAN": {"on_each_member's_sign": {"agree": 3, "disagree": 0}, "on_each_pair's_order": {"agree": 2, "disagree": 0, "too_close_to_tell": 1}, "mean_difference": 0.233, "mean_absolute_difference_as_percent_of_the_mean_size": 10.2, "mean_absolute_difference_in_changes_between_members_as_percent_of_their_mean_size": 4.0}, "PBEsol against r²SCAN": {"on_each_member's_sign": {"agree": 3, "disagree": 0}, "on_each_pair's_order": {"agree": 2, "disagree": 0, "too_close_to_tell": 1}, "mean_difference": -0.183, "mean_absolute_difference_as_percent_of_the_mean_size": 8.0, "mean_absolute_difference_in_changes_between_members_as_percent_of_their_mean_size": 8.0}}}, {"quantity": "shift from free HCOOH's O bonded to H and C, in eV", "methods_and_checks": ["Plane-wave PAW DFT in VASP 6.6.1, as the difference of total energies with and without a core hole, corrected on a surface for the hole's periodic images. Each functional takes the same structure, which r²SCAN+rVV10 in our DFT code relaxed, mostly from a learned potential's proposal. Each element's binding energies are tied to one measured line, so the functionals' agreement on their size shows little, and it's their changes between members that test them. The runs have a frozen core, and on our test molecules r²SCAN's 2p shifts of Al, Si, P and S were on average 6 to 7% larger than all-electron PySCF's, by up to 0.6 eV, and some metals' were off by as large a share or more. A small shift whose initial- and final-state parts nearly cancel can be off by a larger one. A member with unlike atoms of an element gives the sort that its note names. Unless the quantity names an element, that atom can be of another element from one member to the next, as the one that binds comes first. Outside metals each face has its own zero, its vacuum level, so a change of binding energy between faces includes that of their potentials, and spectra wouldn't show it as it stands. Members can differ in their site and coverage, and their own records have the known errors."], "members": [{"member": "bare GaAs(110)", "note": "1s of O in HCOOH, bonded to H and C; counted from free HCOOH's O bonded to H and C; its own record has a doubt; its sort is unchecked against measurements. Its energy was slow to settle, probably as electrons drifted into a level that the hole pulls down, so every functional's value may include some or all of that transfer.", "r²SCAN": -1.63, "HSE06": -1.56, "PBEsol": -1.77}, {"member": "bare InP(110)", "note": "1s of O in HCOOH, bonded to H and C; counted from free HCOOH's O bonded to H and C; its own record has a doubt; its sort is unchecked against measurements. Its energy was slow to settle, probably as electrons drifted into a level that the hole pulls down, so every functional's value may include some or all of that transfer.", "r²SCAN": -1.92, "HSE06": -1.89, "PBEsol": -2.01}, {"member": "bare In₀.₅Ga₀.₅As(110)", "note": "1s of O in HCOOH, bonded to H and C; counted from free HCOOH's O bonded to H and C; its own record has a doubt; its sort is unchecked against measurements. Its energy was slow to settle, probably as electrons drifted into a level that the hole pulls down, so every functional's value may include some or all of that transfer.", "r²SCAN": -1.8, "HSE06": -1.72, "PBEsol": -1.92}], "agreement": {"margin": 0.1, "all methods": {"on_each_member's_sign": {"agree": 3, "disagree": 0}, "on_each_pair's_order": {"agree": 2, "disagree": 0, "too_close_to_tell": 1}}, "HSE06 against r²SCAN": {"on_each_member's_sign": {"agree": 3, "disagree": 0}, "on_each_pair's_order": {"agree": 3, "disagree": 0}, "mean_difference": 0.06, "mean_absolute_difference_as_percent_of_the_mean_size": 3.4, "mean_absolute_difference_in_changes_between_members_as_percent_of_their_mean_size": 17.2}, "PBEsol against r²SCAN": {"on_each_member's_sign": {"agree": 3, "disagree": 0}, "on_each_pair's_order": {"agree": 2, "disagree": 0, "too_close_to_tell": 1}, "mean_difference": -0.117, "mean_absolute_difference_as_percent_of_the_mean_size": 6.5, "mean_absolute_difference_in_changes_between_members_as_percent_of_their_mean_size": 17.2}}}, {"quantity": "shift from the substrate's own line, of a surface atom that the species has changed, in eV", "methods_and_checks": ["Plane-wave PAW DFT in VASP 6.6.1, as the difference of total energies with and without a core hole, corrected on a surface for the hole's periodic images. Each functional takes the same structure, which r²SCAN+rVV10 in our DFT code relaxed, mostly from a learned potential's proposal. Each element's binding energies are tied to one measured line, so the functionals' agreement on their size shows little, and it's their changes between members that test them. The runs have a frozen core, and on our test molecules r²SCAN's 2p shifts of Al, Si, P and S were on average 6 to 7% larger than all-electron PySCF's, by up to 0.6 eV, and some metals' were off by as large a share or more. A small shift whose initial- and final-state parts nearly cancel can be off by a larger one. A member with unlike atoms of an element gives the sort that its note names. Unless the quantity names an element, that atom can be of another element from one member to the next, as the one that binds comes first. Outside metals each face has its own zero, its vacuum level, so a change of binding energy between faces includes that of their potentials, and spectra wouldn't show it as it stands. Members can differ in their site and coverage, and their own records have the known errors."], "members": [{"member": "bare GaAs(110)", "note": "2p3/2 of surface Ga bonded to 3 As, and to O of the species; its sort is unchecked against measurements", "r²SCAN": 0.22, "HSE06": 0.22, "PBEsol": 0.2}, {"member": "bare InP(110)", "note": "3d5/2 of surface In bonded to 3 P, and to O of the species; its sort is unchecked against measurements", "r²SCAN": 0.14, "HSE06": 0.14, "PBEsol": 0.13}, {"member": "bare In₀.₅Ga₀.₅As(110)", "note": "2p3/2 of surface Ga bonded to 3 As, and to O of the species; its sort is unchecked against measurements", "r²SCAN": 0.16, "HSE06": 0.16, "PBEsol": 0.14}], "agreement": {"margin": 0.1, "all methods": {"on_each_member's_sign": {"agree": 3, "disagree": 0}, "on_each_pair's_order": {"agree": 0, "disagree": 0, "too_close_to_tell": 3}}, "HSE06 against r²SCAN": {"on_each_member's_sign": {"agree": 3, "disagree": 0}, "on_each_pair's_order": {"agree": 0, "disagree": 0, "too_close_to_tell": 3}, "mean_difference": 0.0, "mean_absolute_difference_as_percent_of_the_mean_size": 0.0, "mean_absolute_difference_in_changes_between_members_as_percent_of_their_mean_size": null}, "PBEsol against r²SCAN": {"on_each_member's_sign": {"agree": 3, "disagree": 0}, "on_each_pair's_order": {"agree": 0, "disagree": 0, "too_close_to_tell": 3}, "mean_difference": -0.0167, "mean_absolute_difference_as_percent_of_the_mean_size": 9.6, "mean_absolute_difference_in_changes_between_members_as_percent_of_their_mean_size": null}}}]}